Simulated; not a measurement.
{"fragment": "F", "formula": "F", "face": "IrAl(110)", "about": "Part of a network of reactions for the thermal atomic layer deposition of IrAl on itself. The slab was cut from the crystal at rev-vdW-DF2's lattice (a = 3.006 Å), and is 6.5 Å thick, with its lowest 50% of atoms held and Al and Ir outermost. In rev-vdW-DF2 it had the lowest surface energy, by only 1 to 3%, of 8 endings of 5 low-index faces that aren't polar, each in its smallest cell, at chemical potentials midway between those of the film's equilibria with its two neighbouring solids. In rev-vdW-DF2's tests of this slab with Cl, CO and an adatom, a finer k-mesh than the energies' moved an energy of adsorption by up to 0.04 eV (2.2%), a wider cell (where the site was the same) by 0.02 eV (1.0%), and more held layers by 0.08 eV (4.1%), where the percentages are of those energies' mean size.", "method": "Plane-wave PAW DFT. rev-vdW-DF2 made the structures and vibrations, from starts that learned potentials proposed, and r²SCAN+rVV10, optB88-vdW and RPBE are single points on those structures. optB88-vdW is close kin to rev-vdW-DF2, so their agreement shows little, and RPBE has no dispersion, so it binds large fragments too weakly. A star marks what is adsorbed. Each fragment is alone in its cell on a clean face, where a film that grows is crowded and rough. Energies are electronic, with no zero-point energy unless they say so. The slab is Al32Ir32, with its lowest 32 atoms held, in a cell of 1.02 nm² by 22.5 Å, with a dipole correction. Its k-mesh is 2×2 shifted for structures and 3×3 for energies, which are extrapolated from a Gaussian smearing of 0.2 eV. Each energy had a search for lower electronic states. rev-vdW-DF2's also tested for a magnet, and the other methods have spin only where it found one. Free molecules and solids were relaxed in rev-vdW-DF2 too, in cells and meshes of their own, and each method has one cutoff for them and the slab. Atoms count as bonded within 1.22 times the sum of their covalent radii plus 0.1 Å, and hollows of different stacking aren't told apart. Wavenumbers are with the slab held still, so by the reduced mass the stretch of a bond to one of its atoms is too low, by up to about half where that atom is much the lighter.", "search": "The learned potential PET-MAD relaxed 32 starts, which were made by docking it at random sites. Another learned potential relaxed 48 more starts. DFT relaxed 5 of the proposed structures.", "known_errors": ["Against 9 binding energies of H, O and small molecules on Ru, Rh and Ir, derived from measurements, the mean absolute error was 0.33 eV (29% of the mean size) in rev-vdW-DF2, 0.49 (43%) in r²SCAN+rVV10, 0.33 (29%) in optB88-vdW and 0.29 (25%) in RPBE. In rev-vdW-DF2, all of them were too strong. RPBE's error is mostly that of NH₃ and two alkanes, which it binds too weakly or not at all. In rev-vdW-DF2, 7 differences between them of over 0.2 eV (0.61 on average) were 25% off, and 100% had the right sign. So rev-vdW-DF2 missed our pass mark (0.2 eV and 25%, with differences under 50% off and 85% right in sign). Trends between faces are barely tested. No measured case had a halogen, a precursor or a large ligand, or was on Mo or a compound.", "A random 75 early fragments were searched again, about three times as hard and from another seed. In rev-vdW-DF2 that found a state over 0.1 eV lower (3% of a mean formation energy) in 6 of them, by at most 0.8 eV. The larger ones among them had had about 50 to 65 starts on PET-MAD, where later ones have 112."], "adsorption_energy_eV": {"reaction": "F(g) → F*", "unpaired_electrons_in_the_gas": 1, "rev-vdW-DF2": -4.53, "r²SCAN+rVV10": -4.27, "optB88-vdW": -4.59, "RPBE": -4.11, "range": "0.48 eV, 11% of their mean size (0.32 eV without RPBE)", "signs": "agree"}, "formation_energy_eV": {"reaction": "HF(g) → F* + 0.5 H2(g)", "rev-vdW-DF2": -0.63, "r²SCAN+rVV10": -0.6, "optB88-vdW": -0.8, "RPBE": -0.43, "range": "0.37 eV, 60% of their mean size (0.20 eV without RPBE)", "signs": "agree"}, "desorption": {"about": "Whole, by detailed balance with an ideal gas, assuming that every collision sticks with no barrier, on 15 sites a nm². It may react sooner. The adsorbate's atoms vibrate harmonically on a rigid slab, with imaginary modes and those under 50 cm⁻¹ raised to that, which understates the entropy of what is loosely bound.", "°C": [200, 300, 400], "rev-vdW-DF2_zero_point_change_on_adsorbing_eV": 0.05, "free_energy_of_adsorption_at_10_Pa_eV": {"rev-vdW-DF2": [-3.55, -3.35, -3.15], "r²SCAN+rVV10": [-3.3, -3.1, -2.9], "optB88-vdW": [-3.61, -3.41, -3.21], "RPBE": [-3.13, -2.93, -2.73]}, "log10_rate_constant_per_s": {"rev-vdW-DF2": [-33.5, -25.2, -19.4], "r²SCAN+rVV10": [-30.8, -23.0, -17.5], "optB88-vdW": [-34.2, -25.8, -19.9], "RPBE": [-29.1, -21.6, -16.3], "range": [5.1, 4.2, 3.6], "range_without_RPBE": [3.4, 2.8, 2.4]}}, "in_rev-vdW-DF2": {"bonded": "F to 1 Al", "bonds_to_the_slab_Å": {"F1–Al(s)": [1.69]}, "bader_charge_e": -0.88, "work_function_eV": {"clean": 5.22, "with_it": 5.75}, "largest_move_of_a_slab_atom_Å": 0.48, "wavenumbers_cm-1": "77 90 566", "poses_and_their_eV_above_it_on_the_structures_mesh": [["F to 1 Al", 0.0], ["F to 2 Al", 0.08]], "structure_Å": "F1 0.00 0.00 2.17; Al(s) 0.00 0.00 0.48"}, "run_times": ["a search for a fragment's poses with the learned potential PET-MAD (65 atoms): 33 s on 16 vCPUs (AMD EPYC).", "relaxations with a learned potential, and not DFT (65 atoms): 4 s on one shared H100.", "rev-vdW-DF2 relaxation of a slab, 6 runs (64 to 65 atoms): 18 to 157 s each on 16 vCPUs (AMD EPYC, Intel Xeon).", "rev-vdW-DF2 single point on a slab, with a search for lower electronic states, 4 runs (64 to 65 atoms): 18 to 590 s each on 16 vCPUs (AMD EPYC, Intel Xeon).", "r²SCAN+rVV10 single point on a slab, with a search for lower electronic states, 2 runs (64 to 65 atoms): 67 to 97 s each on 16 vCPUs (AMD EPYC).", "optB88-vdW single point on a slab, with a search for lower electronic states, 2 runs (64 to 65 atoms): 24 to 100 s each on 16 vCPUs (AMD EPYC, Intel Xeon).", "RPBE single point on a slab, with a search for lower electronic states, 2 runs (64 to 65 atoms): 18 to 40 s each on 16 vCPUs (AMD EPYC, Intel Xeon).", "rev-vdW-DF2 force constants of an adsorbate by finite differences in the DFT code (65 atoms): 46 s on 16 vCPUs (AMD EPYC)."]}